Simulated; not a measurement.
{"formula": "NiIrCl6", "space_group": "P-31c", "property": "plasma frequency and Fermi velocity", "method": {"name": "r²SCAN+U+rVV10 (U = 2.4 eV on Ni)", "program": "The DFT code and BoltzTraP2 26.3.1", "known_error": "In our tests on 28 metals, its plasma frequencies missed the measured ones by 13% in the median and were mostly too high, most of all in the magnets Fe and FeSn, at 1.7 and 2.6 times the measured."}, "notes": ["BoltzTraP2 interpolated the bands from 208 irreducible k-points. The sums over the Fermi surface are at 300 K, without spin–orbit coupling. The plasma frequency is Drude's, unscreened. All electrons are taken to have one mean free path λ, which isn't calculated. Correlations that make electrons heavier are left out.", "These figures depend on the U, and this method can leave a real Mott insulator metallic.", "These are the figures of the magnetic order that is given, and can change much with that order.", "The remaining notes are on the crystal's structure and ground state.", "The magnetic orders were compared without spin–orbit coupling, which is strong on Ir, and can change which is lowest.", "r²SCAN+U+rVV10 can choose the wrong magnetic order, or give one to a crystal that really has none."], "caution": "The crystal's structure or ground state is in some doubt; see the notes after the results.", "structure": {"cell": {"a": 5.996, "c": 11.114}, "sites": [["Ni", "2a", 0, 0, 0.25], ["Ir", "2c", "1/3", "2/3", 0.25], ["Cl", "12i", 0.0202, 0.3421, 0.1313]], "relaxed_in": "r²SCAN+U+rVV10 (U = 2.4 eV on Ni)", "starting_structure": "a calculated one, made by putting other elements into a structure from the Materials Project or the Crystallography Open Database and relaxing it with the learned potential PET-OMat"}, "values": {"plasma_frequency_eV": 1.01, "rms_fermi_velocity_1e5_m_per_s": 1.12, "resistivity_times_mean_free_path_1e-16_ohm_m2": 59.1, "lowest_plasma_frequency_eV": 0.99, "highest_plasma_frequency_eV": 1.04, "resistivity_times_mean_free_path_along_best_axis_1e-16_ohm_m2": 54.4, "resistivity_times_mean_free_path_along_worst_axis_1e-16_ohm_m2": 61.7, "spin_polarisation_of_current_percent": 100}, "ground_state": {"method": "r²SCAN+U+rVV10", "program": "dft", "energy_above_hull_meV_per_atom": 0, "magnetic_order": "ferrimagnetic"}, "notes_on_the_results": {"notes": ["The plasma frequency is 0.99 eV in the ab plane and 1.04 along c, with a root mean square of 1.01.", "The resistivity times λ is 61.7 × 10⁻¹⁶ Ω m² in the ab plane and 54.4 along c, with a harmonic mean of 59.1.", "The mean plasma frequency is 1.01 eV for the majority spin and 0.01 eV for the minority spin, which add in squares. In these sums the two spins have 0.67 and 0.00 states per eV and atom. With one relaxation time, the current's spin polarisation is 100%, in favour of the majority spin.", "The remaining notes are on the crystal's structure and ground state.", "The Ir ions lie on a symmetry axis and, by a rough count from the net moment, may have their d level partly filled. Uniform strains that split it led to no clearly lower state, but no run started from a Jahn–Teller distortion that alternates from ion to ion. So r²SCAN+U+rVV10 could have missed a gap that needs such a distortion, or an order of the orbitals or charges.", "The crystal comes out as a metal with its U, which suits insulators: a U favours moments, and an order of charges or orbitals that would open a gap can be missed.", "Spin–orbit coupling takes the ground state's density of states at the Fermi level from 0.64 to 0.37 per eV per atom. So large a change may come from a sharp peak, and is then unreliable."]}, "run_times": {"this_property": ["r²SCAN+U+rVV10 single point with band energies, 5 runs (16 atoms, 320 k-points, spin-polarised): from 14 s (bands at 40 k-points) to 48 s (bands at 320 k-points) on 16 vCPUs (AMD EPYC), summing to 2.6 min.", "BoltzTraP2, band interpolation and Boltzmann transport, 3 runs (16 atoms): from 3 s (9 bands, 40 irreducible k-points) to 4 s (10 bands, 208 irreducible k-points) on 4 vCPUs (Intel Xeon), summing to 11 s.", "Together these used 42 vCPU-minutes."]}}